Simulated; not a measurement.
{"formula": "ZrAuSb2", "space_group": "Amm2", "property": "optical response and colour of a metal", "method": {"name": "r²SCAN", "program": "dft", "known_error": "In our tests on 21 metals, its reflectance near 633 nm missed the measured one by 4 percentage points in the median, but by 19 to 28 in copper, TiN and AuAl₂, and in an earlier test by 38 in VN."}, "notes": ["The spectrum is that of independent particles, without local fields or spin–orbit coupling. The free electrons' damping isn't calculated, but taken as 0.1 eV. The transitions between bands are smeared by 0.1 eV, and their lifetimes, which would smooth peaks and dips, are left out.", "A reflectance is a flat surface's at normal incidence, and the colour is that of its mirror reflection in daylight. They and ε are means over polarisations. The film is free-standing and has that mean ε, and the sunlight is AM1.5G. The sphere is far smaller than the wavelength, and a value for a range is a mean over photon energy.", "r²SCAN puts the filled d bands of Au too high, so any transitions from them begin too low, in a true metal by some tenths of an eV.", "The lowest plasmon is taken as the first energy at which ε₁ rises through zero with an ε₂ under 2, or under 5 if that zero is sharp. The strongest peak of energy loss can lie far higher. Over 8 eV ε₁ often grazes zero, so the plasmon can be many eV wide, and another zero could have counted. Its energy hasn't been tested against measurement."], "values": {"unscreened_plasma_energy_of_free_electrons_eV": 5.68, "least_unscreened_plasma_energy_over_polarisations_eV": 5.25, "polarisation_of_plasmon_and_onset": "along a", "lowest_plasmon_eV": 16.15, "interband_onset_eV": null, "reflectance_percent": {"450 nm": 49, "550 nm": 54, "633 nm": 55, "650 nm": 56}, "permittivity_at_633_nm": {"ε1": -1.2, "ε2": 19}, "interband_ε2": {"0.5 eV": 41, "0.75 eV": 40, "1 eV": 28, "1.25 eV": 18, "1.5 eV": 20, "2 eV": 18, "3 eV": 14, "5 eV": 9.2}, "plasmonic_quality_−ε1/ε2_at_633_nm": 0.06, "colour_CIELAB": {"L*": 78, "a*": 0, "b*": 4, "C*": 4}, "sunlight_absorbed_by_an_opaque_piece_percent": 40, "daylight_through_a_10_nm_film_percent": 25, "width_of_hyperbolic_range_eV": 0.0, "absorption_of_a_small_sphere_in_water_um2_per_um3": {"400 to 700 nm": 16, "700 to 1350 nm": 5.8}, "mean_interband_ε2_from_800_to_2500_nm": 29}, "structure": {"cell": {"a": 4.25, "b": 3.907, "c": 11.104}, "sites": [["Zr", "2a", 0, 0, 0], ["Au", "2b", 0.5, 0, 0.1804], ["Sb", "2a", 0, 0, 0.7161], ["Sb", "2b", 0.5, 0, 0.4307]], "relaxed_in": "r²SCAN", "starting_structure": "a calculated one from the Alexandria database"}, "ground_state": {"method": "r²SCAN", "program": "dft", "energy_above_hull_meV_per_atom": 53, "magnetic_order": "none"}, "notes_on_the_results": {"notes": ["The free electrons' plasma energy is 5.68 eV (6.2 along a, 5.5 along b and 5.3 along c). The plasmon is given for light polarised along a, where the crystal conducts best. That polarisation's ε₁ first rises through zero at 2.41 eV, but with an ε₂ of 15 that is too damped to count as a plasmon. The lowest zero that is sharp, or has little loss, is the plasmon at 16.15 eV.", "For light polarised along a, the ε₂ of the transitions between bands is already over 1 at 0.3 eV, the lowest energy that is looked at, so no onset is given. A clear window, in which it stays under 1 just above the plasmon, is looked for only where the plasmon lies under 5 eV.", "At 633 nm, by axis, ε is −4.2 + 14i along a, −3.1 + 19i along b and 3.8 + 23i along c. Depending on the polarisation, it reflects 55% along a, 56% along b and 54% along c, a contrast of 3 points by the unrounded values.", "The absorption of a small sphere of it in water has no strong, clear peak between 0.5 and 5 eV, but rises to 58 μm² per μm³ by 5 eV. The sphere's plasmon needs ε₁ near −3.5 and a small ε₂.", "From 1.30 eV to 2.20 eV, ε₁ is negative for one polarisation and positive for another, and that is the widest of several such stretches. But to count as hyperbolic it has to be larger in size than ε₂ in both, and no such range is 0.05 eV wide. Within that stretch it comes nearest at 1.68 eV, where ε is −8.8 + 19i along a, −3.3 + 22i along b and 6.7 + 22i along c.", "The remaining notes are on the crystal's structure and ground state.", "The crystal's relaxation began in space group Cm with 4 atoms in the primitive cell, and ended within 0.03 Å of the higher symmetry of space group Amm2."]}, "run_times": {"this_property": ["r²SCAN single point with independent-particle optics (4 atoms, 672 k-points, 336-point k-mesh for the optics, 64 bands, k·p interpolation between the k-points): 72 s on 4 vCPUs (Intel Xeon)."]}}